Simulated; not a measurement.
{"formula": "Ca3Ge2As4", "space_group": "P2_1/c", "property": "band gap", "method": {"name": "HSE06, without phonons or spin–orbit coupling, but for the values that name the coupling", "program": "dft", "known_error": "In our tests on 150 semiconductors to which it gave 1 to 4 eV, HSE06 missed the measured gap by 0.3 eV on average, and was up to about 1 eV too narrow in ionic ones."}, "notes": ["Coordinates of k are in the reciprocal axes of the conventional cell."], "values": {"band_gap_eV": 1.22, "gap_type": "indirect", "valence_top_at": "Γ", "conduction_bottom_at": "zone-boundary point k = (0.5, 0, −0.5)", "least_direct_gap_eV": 1.29, "least_direct_gap_at": "Γ", "band_gap_with_spin_orbit_eV": 1.2}, "structure": {"cell": {"a": 7.311, "b": 17.932, "c": 7.271, "beta": 111.66}, "sites": [["Ca", "4e", 0.2176, 0.1833, 0.0127], ["Ca", "4e", 0.2556, 0.0583, 0.5115], ["Ca", "4e", 0.2627, 0.5616, 0.5022], ["Ge", "4e", 0.2096, 0.6271, 0.0311], ["Ge", "4e", 0.3185, 0.7409, 0.9205], ["As", "4e", 0.0027, 0.5595, 0.7453], ["As", "4e", 0.03, 0.6862, 0.2238], ["As", "4e", 0.4857, 0.1954, 0.7684], ["As", "4e", 0.4946, 0.0659, 0.2526]], "relaxed_in": "r²SCAN", "starting_structure": "a measured one from the Crystallography Open Database"}, "ground_state": {"method": "r²SCAN", "program": "dft", "energy_above_hull_meV_per_atom": 0, "band_gap_eV": 0.92, "magnetic_order": "none"}, "notes_on_the_results": {"notes": ["The gap with spin–orbit coupling is HSE06's, less the 0.02 eV that the coupling takes from the gap in r²SCAN on this structure."]}, "run_times": {"this_property": ["HSE06 single point with band energies (36 atoms, 10 k-points, bands at 5 k-points): 90 s on 32 vCPUs (AMD EPYC).", "r²SCAN+SOC single point with band energies (36 atoms, 20 k-points, with a search for the band edges over many further k-points): 1.8 min on 16 vCPUs (AMD EPYC).", "Together these used 77 vCPU-minutes.", "Of these, the runs added for a study of the band edges with spin–orbit coupling (methods run: r²SCAN+SOC) used 29 vCPU-minutes.", "A calculation may also rest on runs that weren't added for it."]}}